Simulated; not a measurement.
{"formula": "Sr2ZnUO6", "space_group": "P2_1/c", "property": "infrared spectrum", "method": {"name": "r²SCAN, from the harmonic vibrations at Γ and the Born charges", "program": "dft", "known_error": "In our tests of r²SCAN on 200 measured infrared and Raman lines of 41 crystals, half of the frequencies were within 1.6% and nine in ten within 7%, soft ones worst, but no intensity was compared with a measurement."}, "notes": ["By symmetry, the optical modes are 12Ag + 12Bg, seen in Raman spectra alone; and 17Au + 16Bu, seen in infrared spectra alone.", "Only a few kinds of bond are examined in naming a mode's motion, so it may also stretch others.", "The lines are at their harmonic, transverse frequencies. Stability away from Γ wasn't calculated. Intensities are areas, averaged over directions and for a mole of the formula as it's written. A relative one has the largest as 100, and is null where symmetry forbids the line. Brackets give the direction of the field that is absorbed. Only the main shares of the kinetic energy are given.", "In our test on UO₂F₂, two programs' U–O stretches differed by 5 to 7%.", "The values leave out spin–orbit coupling.", "The remaining notes are on the crystal's structure and ground state.", "Where empty 5f levels set the gap, that in r²SCAN can be far narrower than a hybrid functional's, and we haven't tested it against measurement.", "With spin–orbit coupling a gap in r²SCAN is usually too narrow, so it needn't be nearer the real one than the gap without."], "caution": "Some of these results are doubtful; see the notes after them.", "values": {"infrared_active_lines": 33, "strongest_line_cm-1": 537, "its_intensity_km_per_mol": 1332, "total_intensity_km_per_mol": 7663, "highest_polar_longitudinal_frequency_cm-1": 674, "lines": [{"frequency_cm-1": 73, "symmetry": "Au (∥ b)", "relative_intensity": 0, "raman_active": false, "kinetic_energy": "U 46%, Sr 40%"}, {"frequency_cm-1": 81, "symmetry": "Bu (⊥ b)", "relative_intensity": 1, "raman_active": false, "kinetic_energy": "U 49%, Sr 39%"}, {"frequency_cm-1": 96, "symmetry": "Ag", "relative_intensity": null, "raman_active": true, "kinetic_energy": "Sr 68%, O 32%"}, {"frequency_cm-1": 104, "symmetry": "Au (∥ b)", "relative_intensity": 0, "raman_active": false, "kinetic_energy": "Sr 86%"}, {"frequency_cm-1": 107, "symmetry": "Ag", "relative_intensity": null, "raman_active": true, "kinetic_energy": "Sr 65%, O 35%"}, {"frequency_cm-1": 113, "symmetry": "Bg", "relative_intensity": null, "raman_active": true, "kinetic_energy": "Sr 97%"}, {"frequency_cm-1": 118, "symmetry": "Bu (⊥ b)", "relative_intensity": 1, "raman_active": false, "kinetic_energy": "Zn 47%, Sr 29%, U 16%"}, {"frequency_cm-1": 122, "symmetry": "Au (∥ b)", "relative_intensity": 4, "raman_active": false, "kinetic_energy": "Zn 43%, Sr 31%, U 18%"}, {"frequency_cm-1": 128, "symmetry": "Ag", "relative_intensity": null, "raman_active": true, "kinetic_energy": "Sr 94%"}, {"frequency_cm-1": 130, "symmetry": "Bg", "relative_intensity": null, "raman_active": true, "kinetic_energy": "Sr 77%, O 23%"}, {"frequency_cm-1": 130, "symmetry": "Au (∥ b)", "relative_intensity": 0, "raman_active": false, "kinetic_energy": "U 63%, Zn 29%"}, {"frequency_cm-1": 133, "symmetry": "Bu (⊥ b)", "relative_intensity": 15, "raman_active": false, "kinetic_energy": "Sr 65%, U 18%"}, {"frequency_cm-1": 141, "symmetry": "Bg", "relative_intensity": null, "raman_active": true, "kinetic_energy": "O 94%"}, {"frequency_cm-1": 141, "symmetry": "Au (∥ b)", "relative_intensity": 10, "raman_active": false, "kinetic_energy": "Sr 62%, Zn 16%, U 15%"}, {"frequency_cm-1": 144, "symmetry": "Bu (⊥ b)", "relative_intensity": 9, "raman_active": false, "kinetic_energy": "Sr 57%, Zn 17%, U 15%"}, {"frequency_cm-1": 147, "symmetry": "Bg", "relative_intensity": null, "raman_active": true, "kinetic_energy": "O 80%, Sr 20%"}, {"frequency_cm-1": 154, "symmetry": "Bg", "relative_intensity": null, "raman_active": true, "kinetic_energy": "Sr 89%"}, {"frequency_cm-1": 159, "symmetry": "Au (∥ b)", "relative_intensity": 8, "raman_active": false, "kinetic_energy": "Zn 69%, U 18%"}, {"frequency_cm-1": 168, "symmetry": "Bu (⊥ b)", "relative_intensity": 23, "raman_active": false, "kinetic_energy": "Zn 79%"}, {"frequency_cm-1": 171, "symmetry": "Ag", "relative_intensity": null, "raman_active": true, "kinetic_energy": "Sr 62%, O 38%"}, {"frequency_cm-1": 173, "symmetry": "Bu (⊥ b)", "relative_intensity": 20, "raman_active": false, "kinetic_energy": "Zn 71%"}, {"frequency_cm-1": 174, "symmetry": "Au (∥ b)", "relative_intensity": 14, "raman_active": false, "kinetic_energy": "Zn 81%"}, {"frequency_cm-1": 188, "symmetry": "Bu (⊥ b)", "relative_intensity": 9, "raman_active": false, "kinetic_energy": "Zn 50%, Sr 26%, O 16%"}, {"frequency_cm-1": 194, "symmetry": "Au (∥ b)", "relative_intensity": 1, "raman_active": false, "kinetic_energy": "Sr 36%, Zn 35%, O 19%"}, {"frequency_cm-1": 219, "symmetry": "Ag", "relative_intensity": null, "raman_active": true, "kinetic_energy": "O 97%"}, {"frequency_cm-1": 234, "symmetry": "Au (∥ b)", "relative_intensity": 0, "raman_active": false, "kinetic_energy": "O 92%"}, {"frequency_cm-1": 241, "symmetry": "Au (∥ b)", "relative_intensity": 0, "raman_active": false, "kinetic_energy": "O 89%"}, {"frequency_cm-1": 249, "symmetry": "Bu (⊥ b)", "relative_intensity": 5, "raman_active": false, "kinetic_energy": "O 83%"}, {"frequency_cm-1": 251, "symmetry": "Ag", "relative_intensity": null, "raman_active": true, "kinetic_energy": "O 95%"}, {"frequency_cm-1": 252, "symmetry": "Bg", "relative_intensity": null, "raman_active": true, "kinetic_energy": "O 93%"}, {"frequency_cm-1": 253, "symmetry": "Bu (⊥ b)", "relative_intensity": 7, "raman_active": false, "kinetic_energy": "O 87%"}, {"frequency_cm-1": 275, "symmetry": "Bu (⊥ b)", "relative_intensity": 12, "raman_active": false, "kinetic_energy": "O 79%, U 15%"}, {"frequency_cm-1": 277, "symmetry": "Au (∥ b)", "relative_intensity": 40, "raman_active": false, "kinetic_energy": "O 77%, U 21%"}, {"frequency_cm-1": 279, "symmetry": "Ag", "relative_intensity": null, "raman_active": true, "kinetic_energy": "O 99%"}, {"frequency_cm-1": 292, "symmetry": "Au (∥ b)", "relative_intensity": 2, "raman_active": false, "kinetic_energy": "O 93%"}, {"frequency_cm-1": 307, "symmetry": "Bg", "relative_intensity": null, "raman_active": true, "kinetic_energy": "O 98%"}, {"frequency_cm-1": 311, "symmetry": "Bu (⊥ b)", "relative_intensity": 29, "raman_active": false, "kinetic_energy": "O 89%"}, {"frequency_cm-1": 317, "symmetry": "Bu (⊥ b)", "relative_intensity": 43, "raman_active": false, "kinetic_energy": "O 89%"}, {"frequency_cm-1": 331, "symmetry": "Au (∥ b)", "relative_intensity": 3, "raman_active": false, "kinetic_energy": "O 92%"}, {"frequency_cm-1": 333, "symmetry": "Ag", "relative_intensity": null, "raman_active": true, "kinetic_energy": "O 100%", "motion": "stretches Zn–O and U–O"}, {"frequency_cm-1": 334, "symmetry": "Bu (⊥ b)", "relative_intensity": 14, "raman_active": false, "kinetic_energy": "O 93%"}, {"frequency_cm-1": 345, "symmetry": "Bg", "relative_intensity": null, "raman_active": true, "kinetic_energy": "O 100%", "motion": "stretches Zn–O and U–O"}, {"frequency_cm-1": 347, "symmetry": "Ag", "relative_intensity": null, "raman_active": true, "kinetic_energy": "O 100%", "motion": "stretches Zn–O and U–O"}, {"frequency_cm-1": 350, "symmetry": "Au (∥ b)", "relative_intensity": 7, "raman_active": false, "kinetic_energy": "O 94%"}, {"frequency_cm-1": 361, "symmetry": "Bg", "relative_intensity": null, "raman_active": true, "kinetic_energy": "O 99%"}, {"frequency_cm-1": 378, "symmetry": "Ag", "relative_intensity": null, "raman_active": true, "kinetic_energy": "O 100%"}, {"frequency_cm-1": 388, "symmetry": "Ag", "relative_intensity": null, "raman_active": true, "kinetic_energy": "O 100%"}, {"frequency_cm-1": 418, "symmetry": "Bg", "relative_intensity": null, "raman_active": true, "kinetic_energy": "O 100%"}, {"frequency_cm-1": 537, "symmetry": "Au (∥ b)", "relative_intensity": 100, "raman_active": false, "kinetic_energy": "O 92%", "motion": "stretches U–O"}, {"frequency_cm-1": 537, "symmetry": "Bu (⊥ b)", "relative_intensity": 21, "raman_active": false, "kinetic_energy": "O 91%", "motion": "stretches U–O"}, {"frequency_cm-1": 544, "symmetry": "Bu (⊥ b)", "relative_intensity": 95, "raman_active": false, "kinetic_energy": "O 92%", "motion": "stretches U–O"}, {"frequency_cm-1": 549, "symmetry": "Bu (⊥ b)", "relative_intensity": 82, "raman_active": false, "kinetic_energy": "O 92%", "motion": "stretches U–O"}, {"frequency_cm-1": 550, "symmetry": "Au (∥ b)", "relative_intensity": 0, "raman_active": false, "kinetic_energy": "O 91%", "motion": "stretches U–O"}, {"frequency_cm-1": 574, "symmetry": "Au (∥ b)", "relative_intensity": 0, "raman_active": false, "kinetic_energy": "O 89%", "motion": "stretches U–O"}, {"frequency_cm-1": 621, "symmetry": "Bg", "relative_intensity": null, "raman_active": true, "kinetic_energy": "O 99%", "motion": "stretches U–O and Zn–O"}, {"frequency_cm-1": 711, "symmetry": "Bg", "relative_intensity": null, "raman_active": true, "kinetic_energy": "O 100%", "motion": "stretches U–O and Zn–O"}, {"frequency_cm-1": 734, "symmetry": "Ag", "relative_intensity": null, "raman_active": true, "kinetic_energy": "O 100%", "motion": "stretches U–O and Zn–O"}]}, "structure": {"cell": {"a": 5.797, "b": 5.835, "c": 10.01, "beta": 125.14}, "sites": [["Sr", "4e", 0.2407, 0.0356, 0.7484], ["Zn", "2a", 0, 0, 0], ["U", "2d", 0.5, 0, 0.5], ["O", "4e", 0.1769, 0.2097, 0.4618], ["O", "4e", 0.2496, 0.7161, 0.459], ["O", "4e", 0.3279, 0.0189, 0.252]], "relaxed_in": "r²SCAN", "starting_structure": "a calculated one from the Materials Project"}, "ground_state": {"method": "r²SCAN", "program": "dft", "energy_above_hull_meV_per_atom": 35, "magnetic_order": "none"}, "notes_on_the_results": {"notes": ["The second strongest line, at 544 cm⁻¹, is 95% as strong as the strongest, so a small error could make them change places.", "The Born charges, as means over directions and each element's atoms, are 2.51 for Sr, 2.98 for Zn, 5.28 for U and −2.21 for O. A line's dipole needn't follow from the mean Born charges, since their principal values run from −3.69 to −1.40 for O."]}, "run_times": {"this_property": ["r²SCAN DFPT Γ-point phonons, permittivity and Born charges with their ground state (20 atoms, 60 k-points, 96-point k-mesh for the field's response in a reduced basis): 17 min on 16 vCPUs (Intel Xeon)."]}}